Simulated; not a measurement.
{"formula": "BaSrPb2O6", "space_group": "Pmc2_1", "property": "electric field gradients and quadrupole couplings", "method": {"name": "r²SCAN", "program": "dft", "known_error": "In our tests on 74 crystals, 83 quadrupole couplings of various elements lay typically 10% from the measured ones, and within 25% four times in five, though small ones can be far off."}, "notes": ["The gradients are for atoms at rest. Vzz is the tensor's principal value of largest size. A coupling is the size of eQVzz/h, for the isotope's tabulated quadrupole moment Q (Stone, IAEA, INDC(NDS)-0833, 2021). A site's number counts its element's sites in the structure's order.", "Spin–orbit coupling is left out, which can move the gradients at and beside Pb. In our tests it moved some heavy elements' by next to nothing, and Bi's in Bi₂Se₃ by over half.", "We haven't compared a gradient at Pb with measurement, so the known error doesn't cover it."], "values": {"sites": {"Ba": {"Vzz_1e21_V_per_m2": -8.21, "asymmetry": 0.78, "isotope": "137Ba", "quadrupole_coupling_size_MHz": 46.9, "highest_NQR_line_MHz": 25.7}, "Sr": {"Vzz_1e21_V_per_m2": -4.82, "asymmetry": 0.14, "isotope": "87Sr", "quadrupole_coupling_size_MHz": 35.5, "highest_NQR_line_MHz": 5.91}, "Pb": {"Vzz_1e21_V_per_m2": 2.45, "asymmetry": 0.45}, "O1": {"Vzz_1e21_V_per_m2": 13.0, "asymmetry": 0.04, "Vzz_axis": "along a (towards a neighbouring Pb)", "isotope": "17O", "quadrupole_coupling_size_MHz": 8.08, "highest_NQR_line_MHz": 2.42}, "O2": {"Vzz_1e21_V_per_m2": 11.2, "asymmetry": 0.32, "Vzz_axis": "along a", "isotope": "17O", "quadrupole_coupling_size_MHz": 6.9, "highest_NQR_line_MHz": 2.03}, "O3": {"Vzz_1e21_V_per_m2": 12.2, "asymmetry": 0.09, "Vzz_axis": "towards a neighbouring Pb", "isotope": "17O", "quadrupole_coupling_size_MHz": 7.57, "highest_NQR_line_MHz": 2.27}, "O4": {"Vzz_1e21_V_per_m2": 12.0, "asymmetry": 0.19, "Vzz_axis": "at 13° to its shortest bond (to Pb)", "isotope": "17O", "quadrupole_coupling_size_MHz": 7.4, "highest_NQR_line_MHz": 2.2}}}, "structure": {"cell": {"a": 8.487, "b": 5.986, "c": 6.029}, "sites": [["Ba", "2a", 0, 0.2421, 0], ["Sr", "2b", 0.5, 0.2564, 0.0709], ["Pb", "4c", 0.2552, 0.2496, 0.5296], ["O", "2a", 0, 0.3142, 0.5371], ["O", "2b", 0.5, 0.1593, 0.4929], ["O", "4c", 0.2187, 0.0413, 0.2378], ["O", "4c", 0.3015, 0.4614, 0.8154]], "relaxed_in": "r²SCAN", "starting_structure": "a calculated one from the Materials Project"}, "ground_state": {"method": "r²SCAN", "program": "dft", "energy_above_hull_meV_per_atom": 9, "magnetic_order": "none"}, "notes_on_the_results": {"notes": ["By Löwdin's projections, O1's p orbital along the axis of Vzz holds 1.44 electrons, and the two across it 1.77 each on average; O3's p orbital along the axis of Vzz holds 1.46 electrons, and the two across it 1.76 each on average; O4's p orbital along the axis of Vzz holds 1.45 electrons, and the two across it 1.77 each on average. These counts move charge from anions to cations, so they compare only between sites with like neighbours, and to about 0.03 electron. In our tests such counts followed large changes of a gradient, but not always those of about 10%.", "The remaining notes are on the crystal's structure and ground state.", "At its size, the gap in r²SCAN is typically 20 to 40% too narrow, by our tests, and can be under half the real one."]}, "run_times": {"this_property": ["r²SCAN single point with electric field gradients (20 atoms, 144 k-points): 78 s on 4 vCPUs (Intel Xeon).", "r²SCAN single point (20 atoms, 144 k-points): 2.2 min on 4 vCPUs (Intel Xeon).", "Together these used 14 vCPU-minutes."]}}